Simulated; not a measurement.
{"material": "MoS₂ on GaS", "family": "stacked monolayers of unlike semiconductors", "design": {"first": "GaS", "second": "MoS2"}, "what": "The band offsets of one monolayer on another. The barrier for an electron is the second sheet's conduction edge less the first's, and for a hole the first's valence edge less the second's. Where a sheet's two faces are of different elements, the one named last faces the other sheet. A polar sheet's free structure may be given either way up. No sheet's stability was tested. Structures are Cartesian, in Å.", "method": "Each free sheet is relaxed in r²SCAN+rVV10 within its structure type, after a rough relaxation in PBEsol. Its band edges against the vacuum are HSE06's, with r²SCAN's shift by spin–orbit coupling. A slightly strained common cell, relaxed in r²SCAN+rVV10, adds the dipole that joining makes. It stands for a twisted or incommensurate stack, on which the spacing and binding depend. The sheets' mixing of states and screening of each other are left out, as are excitons, and an alloy is one ordered cell. All is in VASP, without spin polarisation.", "check_against_measurements": {"summary": "No barrier for electrons was scored against a measurement in this family. Five between dichalcogenides of Mo, W or Pt were missed by 0.07 eV on average (Baranowski 2017, Li 2021, Catanzaro 2023, Zhao 2024, Zhang 2025). The one that was found for another sheet, from MoS₂ into BN, is converted from two measurements for holes that disagree (Xing 2020, Huberich 2026), and the calculation is 1.3 eV under their mean. The barrier for holes failed its check, mostly through doubtful measurements that it missed by up to 2.8 eV, as from WSe₂ into SnS₂ (Zribi 2019). It was 0.4 to 0.5 eV too small into BN from three dichalcogenides (Ulstrup 2019, Sushko 2020, Magorrian 2022), and 0.4 too large from MoSe₂ into PbI₂ (Xiao 2020). From WS₂ into GaS it is 0.97 eV, against 0.58 for stoichiometric GaS and 0.92 for a sulphur-poor film (Lu 2021). The least change below is a guess from those misses. No binding energy was checked.", "properties": {"barrier for electrons": {"bar": "unchecked", "least_change_taken_as_resolved": "0.6 eV"}}, "failed": {"barrier for holes": "an error in a change of 1.12 eV, against a bar of 0.35 and 1.07 for predicting no change, mostly through three doubtful measurements among nine"}}, "caution": "Some of these results are doubtful; see the notes after them.", "first": {"name": "GaS", "formula": "GaS", "structure_type": "like GaSe, with pairs of bonded cations", "edges_against_the_facing_vacuum_eV": {"r2SCAN": {"valence": -6.477, "conduction": -3.628}, "HSE06": {"valence": -6.811, "conduction": -3.51}, "HSE06_with_spin_orbit_shift": {"valence": -6.807, "conduction": -3.509}}, "edges_in_this_cell's_zone": ["0.34 Å⁻¹ from Γ", "M"], "gap_eV": 3.297, "least_direct_gap_eV": 3.82, "vacuum_rise_from_far_to_facing_side_eV": 0.0, "before_relaxing": {"symbols": ["S", "Ga", "Ga", "S"], "cell": [[3.4958, 0.0, 0.0], [-1.7479, 3.027452, 0.0], [0.0, 0.0, 18.517846]], "positions": [[0.0, 2.018301, 7.0], [0.0, 0.0, 8.038923], [0.0, 0.0, 10.478923], [0.0, 2.018301, 11.517846]]}, "relaxed": {"symbols": ["S", "Ga", "Ga", "S"], "cell": [[3.574396, 0.0, 0.0], [-1.787198, 3.095518, 0.0], [0.0, 0.0, 18.595889]], "positions": [[-0.0, 2.063679, 7.0], [-0.0, 0.0, 8.078039], [-0.0, 0.0, 10.51785], [-0.0, 2.063679, 11.595889]]}}, "second": {"name": "MoS2", "formula": "MoS2", "structure_type": "trigonal prisms, like MoS₂", "edges_against_the_facing_vacuum_eV": {"r2SCAN": {"valence": -6.111, "conduction": -4.344}, "HSE06": {"valence": -6.361, "conduction": -4.207}, "HSE06_with_spin_orbit_shift": {"valence": -6.286, "conduction": -4.212}}, "edges_in_this_cell's_zone": ["K", "K"], "gap_eV": 2.074, "least_direct_gap_eV": 2.074, "vacuum_rise_from_far_to_facing_side_eV": 0.0, "before_relaxing": {"symbols": ["S", "Mo", "S"], "cell": [[3.1571, 0.0, 0.0], [-1.57855, 2.734129, 0.0], [0.0, 0.0, 17.153204]], "positions": [[-0.0, 1.822753, 7.0], [0.0, 0.0, 8.576602], [-0.0, 1.822753, 10.153204]]}, "relaxed": {"symbols": ["S", "Mo", "S"], "cell": [[3.174149, 0.0, 0.0], [-1.587075, 2.748894, 0.0], [0.0, 0.0, 17.111484]], "positions": [[-0.0, 1.832596, 7.0], [-0.0, 0.0, 8.555742], [-0.0, 1.832596, 10.111484]]}}, "alignment": "type I, with both carriers lowest in MoS₂", "barriers_from_first_into_second_eV": {"electron": -0.645, "hole": -0.578}, "stack": {"principal_strains": [[0.0128, 0.0128], [-0.0123, -0.0123]], "spacing_A": 3.473, "rigid_binding_meV_per_A2": 14.99, "rise_of_second_sheet_by_the_dipole_eV": 0.058, "before_relaxing": {"symbols": ["S", "Ga", "Ga", "S", "S", "Ga", "Ga", "S", "S", "Ga", "Ga", "S", "S", "Mo", "S", "S", "Mo", "S", "S", "Mo", "S", "S", "Mo", "S"], "cell": [[6.270161, 0.0, 0.0], [-3.13508, 5.430118, 0.0], [0.0, 0.0, 25.109373]], "positions": [[2.090054, 3.620078, 7.0], [-0.0, 3.620078, 8.078039], [-0.0, 3.620078, 10.51785], [2.090054, 3.620078, 11.595889], [2.090054, 0.0, 7.0], [0.0, 0.0, 8.078039], [0.0, 0.0, 10.51785], [2.090054, 0.0, 11.595889], [-1.045026, 1.810039, 7.0], [3.13508, 1.810039, 8.078039], [3.13508, 1.810039, 10.51785], [-1.045026, 1.810039, 11.595889], [0.31, 1.980039, 18.109373], [-1.25754, 2.885059, 16.553631], [0.31, 1.980039, 14.997889], [3.44508, 1.980039, 18.109373], [1.87754, 2.885059, 16.553631], [3.44508, 1.980039, 14.997889], [-1.25754, 4.695098, 18.109373], [0.31, 0.17, 16.553631], [-1.25754, 4.695098, 14.997889], [1.87754, 4.695098, 18.109373], [3.44508, 0.17, 16.553631], [1.87754, 4.695098, 14.997889]]}, "relaxed": {"symbols": ["S", "Ga", "Ga", "S", "S", "Ga", "Ga", "S", "S", "Ga", "Ga", "S", "S", "Mo", "S", "S", "Mo", "S", "S", "Mo", "S", "S", "Mo", "S"], "cell": [[6.270161, 0.0, 0.0], [-3.13508, 5.430118, 0.0], [0.0, 0.0, 25.163747]], "positions": [[2.090299, 3.620148, 7.000248], [0.000231, 3.619754, 8.057789], [0.000439, 3.618947, 10.497409], [2.091828, 3.614579, 11.553906], [2.090233, -3.1e-05, 7.000594], [-0.000245, -0.000126, 8.057944], [-0.000864, 0.000227, 10.497817], [2.092523, 0.00531, 11.549165], [-1.04455, 1.809932, 7.0], [3.135996, 1.810334, 8.057559], [3.136551, 1.810997, 10.492807], [-1.047622, 1.810052, 11.556273], [0.311131, 1.981083, 18.163028], [-1.257528, 2.88237, 16.594397], [0.314053, 1.980857, 15.023699], [3.443991, 1.980627, 18.162898], [1.8782, 2.886706, 16.593298], [3.442924, 1.979079, 15.021373], [-1.258193, 4.694226, 18.163747], [0.310167, 0.170523, 16.59519], [-1.260217, 4.688964, 15.030953], [1.876777, 4.696478, 18.163345], [3.443408, 0.170168, 16.594592], [1.876033, 4.699929, 15.026578]]}}, "notes_on_the_results": {"warnings": ["One barrier is too near zero for this method to settle the type of alignment."]}, "run_times": ["r²SCAN+rVV10 relaxation of a free sheet in VASP, on 9×9 k-points (4 atoms): 364 s on 16 vCPUs (AMD EPYC).", "r²SCAN and HSE06 bands of a free sheet in VASP, on 18×18 k-points, 2 runs (3 to 4 atoms): 207 to 616 s each on 16 vCPUs (AMD EPYC).", "r²SCAN bands of a free sheet with spin–orbit coupling in VASP, on 36×36 k-points, 2 runs (3 to 4 atoms): 238 to 1,015 s each on 16 vCPUs (AMD EPYC).", "r²SCAN+rVV10 relaxation of a free sheet in VASP, on 10×10 k-points (3 atoms): 214 s on 16 vCPUs (AMD EPYC).", "r²SCAN+rVV10 search for the stack's spacing in VASP, on 4×4 k-points (24 atoms): 802 s on 16 vCPUs (AMD EPYC).", "r²SCAN+rVV10 relaxation of the stack in VASP, on 4×4 k-points (24 atoms): 1,268 s on 16 vCPUs (AMD EPYC).", "r²SCAN+rVV10 energy and dipole of the stack in VASP, on 4×4 k-points (24 atoms): 491 s on 16 vCPUs (AMD EPYC).", "r²SCAN+rVV10 energy and dipole of the stack's lower sheet in VASP, on 4×4 k-points (12 atoms): 284 s on 16 vCPUs (AMD EPYC).", "r²SCAN+rVV10 energy and dipole of the stack's upper sheet in VASP, on 4×4 k-points (12 atoms): 151 s on 16 vCPUs (AMD EPYC)."]}